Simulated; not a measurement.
{"formula": "TiPd12Al3", "space_group": "P4/mmm", "property": "Bader charges", "method": {"name": "r²SCAN, with Bader's analysis of the density", "program": "our DFT code", "known_error": "In our tests on over 100 crystals, our DFT code's and VASP's mean charges of an element differed by 0.01 e in the median, and by about 0.3 e at most, in perchlorates, where our DFT code's match a calculation with all the electrons."}, "notes": ["Sites are numbered by element in the order of the structure's list, and are given only where an element's atoms differ by 0.05 e or more.", "A Bader charge is not an oxidation state: in a salt it's usually smaller, and in an alloy it also counts how the atoms share the space.", "Our own script averages the atoms' charges, and gives any maximum of the density on a bond between two like atoms of a non-metal or metalloid to those atoms.", "Electrons between the atoms, as in an electride, count as an atom's unless the density has a maximum there."], "values": {"mean_charges_e": {"Ti": 1.6, "Pd": -0.56, "Al": 1.71}, "charges_of_unlike_sites_e": {"Pd1": -0.48, "Pd2": -0.57, "Pd3": -0.58, "Pd4": -0.51, "Pd5": -0.61}, "mean_basin_volumes_Å3": {"Ti": 9.5, "Pd": 16.8, "Al": 7.4}}, "structure": {"cell": {"a": 3.883, "c": 15.467}, "sites": [["Ti", "1a", 0, 0, 0], ["Pd", "1c", 0.5, 0.5, 0], ["Pd", "1d", 0.5, 0.5, 0.5], ["Pd", "2h", 0.5, 0.5, 0.2495], ["Pd", "4i", 0, 0.5, 0.1247], ["Pd", "4i", 0, 0.5, 0.3749], ["Al", "1b", 0, 0, 0.5], ["Al", "2g", 0, 0, 0.2536]], "relaxed_in": "r²SCAN", "starting_structure": "a calculated one from the Alexandria database"}, "ground_state": {"method": "r²SCAN", "program": "our DFT code", "energy_above_hull_meV_per_atom": 29, "magnetic_order": "none"}, "run_times": {"this_property": ["Our DFT code, r²SCAN single point with Bader charges (16 atoms, 864 k-points): 26 s on 16 vCPUs (Intel Xeon)."]}}